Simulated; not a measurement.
{"formula": "Zn4O3S", "space_group": "I-42m", "property": "lattice thermal conductivity", "of": {"temperature_K": 600}, "method": {"name": "the phonons' Boltzmann equation with three-phonon, four-phonon and isotope scattering, and wave-like tunnelling between branches, on forces from r²SCAN", "program": "The DFT code, phono3py 4.13 and FourPhonon 1.3, with our own scripts for the force constants", "known_error": "In our tests near 300 K, some in PBEsol, crystals that were too anharmonic for this method or had imaginary modes came out at 0.3 to 4 times the measured value."}, "notes": ["The crystal is taken as perfectly ordered, and any mixing of its elements on one kind of site, as in a solid solution, would usually lower the conductivity, and greatly if their masses differ widely.", "Wavevectors q are in the reciprocal axes of the conventional cell.", "The remaining notes are on the crystal's structure and ground state.", "The gap of an oxide of Zn, Cd, In or tetravalent Sn in r²SCAN is often half the real one."], "caution": "Some of these results are doubtful; see the notes after them.", "structure": {"cell": {"a": 4.782, "c": 9.38}, "sites": [["Zn", "8i", 0.2231, 0.2231, 0.1367], ["O", "2a", 0, 0, 0], ["O", "4d", 0, 0.5, 0.25], ["S", "2b", 0, 0, 0.5]], "relaxed_in": "r²SCAN", "starting_structure": "a calculated one from the Open Quantum Materials Database"}, "values": {"conductivity_W_per_m_K": null}, "ground_state": {"method": "r²SCAN", "program": "dft", "energy_above_hull_meV_per_atom": 68, "magnetic_order": "none"}, "notes_on_the_results": {"notes": ["The conductivity isn't settled, since in displacements as large as thermal motion's at 600 K the cubic forces are 30.3% of the harmonic ones, and we trust force constants of the lattice at rest only up to 30%. Its phonons' widths are on average 3.2% of their frequencies. The fitted force constants give no imaginary phonon.", "The solution itself came to 9.60 W/(m K), as a mean over directions. That and the figures below may be far off, and count as no values. In our tests, crystals that were too anharmonic mostly came out at 0.4 to 0.9 times their measured conductivities, but CuI at 4 times. The force constants were fitted to the forces in 140 randomly displaced supercells, with Born charges found by perturbation theory with r²SCAN.", "By direction, the solution came to 10.1 W/(m K) in the plane of a and b, and 8.69 along c.", "The heat capacity is 2.94 MJ/(m³ K). In displacements as large as classical thermal motion's, the cubic forces are 30% of the harmonic ones. The strongest bonds set that figure, which says little of a loosely held atom. Over all the modes, most of which carry little heat, the phonons' widths are on average 3.2% of their frequencies. Four-phonon collisions make 21% of the scattering of those that carry the heat.", "Half of the heat is carried by phonons below 56 cm⁻¹, and nine tenths below 144, in a spectrum that reaches 529 and whose widest gap runs from 255 to 315. Half is carried by free paths of over 64 nm, in modes that hold 0.85% of the heat capacity. Half is carried by phonons that are faster than 3.0 km/s, and half by those that live longer than 18 ps. These medians follow whichever modes still carry the heat, so more scattering can raise them.", "By frequency, in steps of 20 cm⁻¹ from zero, the shares of the heat are 5, 23, 26, 19, 8, 3, 4, 4 and 4%, with 3% above 180. By branch, counted from the lowest at each wavevector, the first 6 carry 29, 28, 25, 1, 2 and 2%, and the other 18 together 13%.", "These are the 8 modes with the largest shares of the heat on this mesh of 1,210 wavevectors, each with its number of equivalent wavevectors, its frequency, speed and lifetime, and their joint share: branch 3 at q = (1/11, 0, 0), ×4, 34 cm⁻¹, 5.4 km/s, 70 ps, 4.9%; branch 3 at q = (1/11, 0, 1/5), ×8, 56 cm⁻¹, 5.7 km/s, 34 ps, 4.8%; branch 1 at q = (1/11, 0, 0), ×4, 18 cm⁻¹, 2.9 km/s, 200 ps, 4.1%; branch 3 at q = (1/11, 1/11, 0), ×4, 52 cm⁻¹, 5.7 km/s, 46 ps, 3.1%; branch 2 at q = (1/11, 0, 0), ×4, 20 cm⁻¹, 3.1 km/s, 120 ps, 2.9%; branch 3 at q = (1/11, 1/11, 1/5), ×8, 73 cm⁻¹, 6.0 km/s, 18 ps, 2.6%; branch 3 at q = (0, 0, 1/5), ×2, 39 cm⁻¹, 5.4 km/s, 55 ps, 2.2%; branch 2 at q = (1/11, 0, 1/5), ×8, 35 cm⁻¹, 3.5 km/s, 39 ps, 2.1%. The modes nearest Γ also stand for the longer waves that the mesh misses, so their shares, and those of the lowest frequencies, depend on the mesh. The four-phonon rates are sampled at random, so the lifetime and share of a mode that is scattered mostly that way can be far off.", "It would be 27% higher without four-phonon scattering, 2% higher with one isotope of each element, and the same by relaxation times, which treat every collision as resisting the flow. Tunnelling between modes gives 3% of it, or 0.33 W/(m K), which is left out of the shares of the heat above. Our own correction for the longest sound waves, which phono3py's mesh samples poorly, gives 12% of the conductivity. In grains of 100 nm, whose walls scatter every phonon, it is 5.73 W/(m K), or 60% as much. Of the heat in those grains, tunnelling aside, half is carried below 72 cm⁻¹ and nine tenths below 162, and the lowest three branches carry 71%. With the bulk crystal's tunnelling, the conductivity within such a grain is 5.91 W/(m K) along a, 5.91 along b and 5.38 along c. Tunnelling isn't calculated again for the mean values without four-phonon scattering, with one isotope of each element and in grains, but is held at 0.33 W/(m K).", "By the fitted force constants, the lowest optical mode at Γ is 113 cm⁻¹, with 88% of its kinetic energy on Zn; and the lowest mode of the waves that double the cell, at q = (1/2, 1/2, 0), is 77 cm⁻¹, with 80% of its kinetic energy on Zn and 12% on S.", "A separate calculation of its harmonic spectrum, by frozen waves, found no imaginary mode at its own wavevectors."]}, "run_times": {"this_property": ["Drawing of randomly displaced supercells: 2 s on 4 vCPUs (AMD EPYC).", "r²SCAN single point, 134 runs: from 12 s (24 atoms, 16 k-points) to 28 s (40 atoms, 12 k-points) on 4 vCPUs (AMD EPYC), summing to 43 min.", "r²SCAN single point, 10 runs: from 9 s (40 atoms, 16 k-points) to 20 s (40 atoms, 36 k-points) on 16 vCPUs (AMD EPYC), summing to 2.2 min.", "r²SCAN DFPT permittivity and Born charges with their ground state (8 atoms, 200 k-points, further k-points of its own for the field's response): 16 s on 16 vCPUs (AMD EPYC).", "phono3py and FourPhonon, phonon Boltzmann transport with three-phonon scattering and randomly sampled four-phonon processes, after a fit of force constants to given forces (8 atoms, 1,210 three-phonon q-points): 2.7 min on 16 vCPUs (Intel Xeon).", "Together these used 4.3 vCPU-hours."]}}